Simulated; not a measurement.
{"formula": "TmCoO3", "space_group": "Pnma", "property": "refractive index and optical absorption", "method": {"name": "r²SCAN+U by independent particles, moved to HSE06's gap, without excitons, local fields, phonons or spin–orbit coupling", "program": "our DFT code"}, "notes": ["The 4f electrons of Tm are held in the core, so every transition from or to them is missing, and the real crystal can absorb light below these onsets.", "The onsets share the error of HSE06's gap. In our tests on eight compounds of Cr, Fe, Co or Ni without moments, HSE06's gap was always wider than the measured one, by 0.5 to 2.3 eV, about as much as it lay above plain r²SCAN's.", "Coordinates of k are in the reciprocal axes of the conventional cell.", "The remaining notes are on the crystal's structure and ground state.", "Tm is calculated as trivalent, with its 4f electrons held in the core, so their moment and levels are left out. Its PAW file is pslibrary's, regenerated with an added f projector that was set by agreement with VASP.", "Tm's empty 4f level may really lie below the conduction band, and narrow the gap.", "In a compound of low-spin Fe, Co or Ni without moments, the gap in r²SCAN+U can be too wide as well as too narrow."], "caution": "Some of these results are doubtful; see the notes after them.", "values": {"refractive_index_at_long_wavelengths": 2.32, "electronic_permittivity": 5.4, "refractive_index_at_589_nm": 2.44, "refractive_index_at_589_nm_by_polarisation": {"along a": 2.48, "along b": 2.42, "along c": 2.42}, "birefringence_at_long_wavelengths": 0.05, "birefringence_at_589_nm": 0.062, "abbe_number": 13, "onset_of_direct_absorption_at_1_per_μm_eV": 3.34, "onset_above_band_gap_eV": 0.11, "onset_of_direct_absorption_at_10_per_μm_eV": 3.55, "direct_absorption_at_589_nm_per_μm": 0, "efficiency_of_an_ideal_solar_cell_0.5_μm_thick_by_direct_absorption_percent": 2.0}, "structure": {"cell": {"a": 5.397, "b": 7.281, "c": 5.057}, "sites": [["Tm", "4c", 0.0756, 0.25, 0.4783], ["Co", "4a", 0, 0, 0], ["O", "4c", 0.468, 0.25, 0.6068], ["O", "8d", 0.1968, 0.553, 0.6901]], "relaxed_in": "r²SCAN+U (U = 2.3 eV on Co)", "starting_structure": "a measured one from the Crystallography Open Database"}, "ground_state": {"method": "r²SCAN+U", "program": "our DFT code", "energy_above_hull_meV_per_atom": 1, "magnetic_order_without_4f_moments": "none"}, "notes_on_the_results": {"notes": ["The shift to HSE06's gap, of 1.24 eV, is probably set by d or f levels. It would then be false for the other transitions, and this spectrum far from the real one.", "Every transition is moved up by 1.24 eV, which makes the least direct gap 3.28 eV, as in HSE06. The band gap in HSE06 is 3.24 eV, and without phonons nothing is absorbed between the two.", "The transition across r²SCAN+U's least direct gap, at a point near k = (0, 0.21, 0), is weak: its Kane energy 2|p|²/m is 0.04 eV, as a mean over polarisations (0.00 along a, 0.00 along b and 0.11 along c). That is summed over the 2 transitions within about 0.03 eV of the lowest. The first transition at that point whose mean Kane energy is 1 eV or more lies 0.52 eV higher.", "The polarisations' onsets lie close together: their spread, from where one reaches 1 per μm to where all do, is 0.08 eV.", "Up to 10 eV, the mean ε₂, smoothed by 0.1 eV, has peaks of 5.3 at 4.4 eV and 4.2 at 7.4 eV.", "If this gap lies between the filled and the empty d levels of Co, HSE06 may overstate it, since in pyrite it sets such levels over 1 eV farther apart than GW does (Zhang and Jiang, 2021, Front. Chem. 9, 747972). The onsets would then be too high, and the index too low."], "on_the_method": {"known_error": "In our test on pyrite, in which so large a shift was set by d levels, this method put the edge of absorption over 1 eV too high."}}, "run_times": {"this_property": ["Our DFT code, HSE06 single point with band energies (20 atoms, 54 k-points, bands at 9 k-points): 2.8 min on 16 vCPUs (AMD EPYC).", "Our DFT code, r²SCAN+U single point with independent-particle optics (20 atoms, 200 k-points, 100-point k-mesh for the optics, 181 bands, k·p interpolation between the k-points): 1.9 min on 4 vCPUs (AMD EPYC).", "Our DFT code, r²SCAN+U single point with independent-particle optics (20 atoms, 200 k-points, 1 k-point for the optics, 67 empty bands): 41 s on 4 vCPUs (AMD EPYC).", "Together these used 54 vCPU-minutes."]}}